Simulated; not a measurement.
{"formula": "ZnS", "space_group": "F-43m", "property": "a dopant's or impurity's charge states, levels and formation energy", "of": {"defect": "Pt on Zn's site"}, "series": ["Guests on Zn's site in ZnS (F-43m)", "Pt on Zn's site in different crystals"], "results": {"r²SCAN": {"method": {"name": "r²SCAN supercell at one k-point, searched from several starting structures in PBEsol, corrected for its size, and set against HSE06's band edges, with the energies of the states that are stable or nearly so from a larger supercell of 128 atoms", "program": "VASP 6.6.1 for the supercells and the alignment of the band edges, and our DFT code for the host's permittivities, gap in HSE06 and competing phases, with our own scripts for the search, the relaxations and the size correction", "known_error": "As it's run here, against 33 measured levels of 4d and 5d metals on a site (21 in Si or Ge), this method was 0.18 eV off on average, or 14% of the gap (35% at worst), and mostly too high, where guessing mid-gap is 26% off. Any that it didn't find in the gap (5) count as at its edge. That passed our mark. The tests of the method as it's run here weren't blind: the calculation, and our rules for which values count, were refined after results on those cases had been seen, though nothing was fitted to them. Formation energies were checked only for 8 interstitial 3d metals in Si, and were 0.43 eV (16%) from measured ones on average, and mostly too low.", "formation_energies": "They are VASP's, all raised by 0.01 eV, which is our DFT code's difference from it on single points at a charge of 0, each with its own elements. That is because VASP's PAW files here are lighter."}, "values": {"host_band_gap_in_HSE06_eV": 3.38, "stable_charges": [1, 0, -1, -2], "transition_levels": [{"charges": "+1/0", "above_valence_band_eV": 0.92, "below_conduction_band_eV": 2.46}, {"charges": "0/-1", "above_valence_band_eV": 2.0, "below_conduction_band_eV": 1.38}, {"charges": "-1/-2", "above_valence_band_eV": 2.8, "below_conduction_band_eV": 0.58}], "formation_energy_with_fermi_level_at_valence_band_top_eV": {"+3": 2.13, "+1": 1.4, "0": 2.32, "-1": 4.31, "-2": 7.11}, "formation_energy_with_fermi_level_in_mid_gap_eV": 2.32, "growth_for_these_energies": {"favours_the_defect": "most", "chemical_potentials_from_elements_at_0_K_eV": {"Pt": -0.2, "Zn": -1.07}, "in_equilibrium_with": ["solid PtS from the Materials Project"]}, "unpaired_electrons": {"+1": null, "0": 2, "-1": 1, "-2": 0}, "capture_of_a_carrier": {"charge_before": -1, "captures": "hole", "zero_phonon_line_eV": 2.0, "relaxation_energy_eV": 0.63, "mean_phonon_energy_meV": 17, "huang_rhys_factor": 36.3, "classical_barrier_to_nonradiative_capture_eV": 0.73, "emission_peak_if_radiative_eV": 1.36, "emission_width_at_300_K_eV": 0.43}}, "bader_charges": {"method": "Bader's partition of r²SCAN's density in our DFT code, on VASP's structures and spins, in units of e. They are usually much smaller than formal charges.", "by_the_cell's_charge": {"+1": {"guest": 0.43, "atom_that_it_replaces": 0.97, "nearest_neighbours": [{"element": "S", "count": 4, "mean_charge": -0.73, "in_the_perfect_crystal": -0.97}]}, "0": {"guest": 0.29, "atom_that_it_replaces": 0.97, "nearest_neighbours": [{"element": "S", "count": 4, "mean_charge": -0.81, "in_the_perfect_crystal": -0.97}]}, "−1": {"guest": 0.06, "atom_that_it_replaces": 0.97, "nearest_neighbours": [{"element": "S", "count": 3, "mean_charge": -0.84, "in_the_perfect_crystal": -0.97}]}, "−2": {"guest": -0.25, "atom_that_it_replaces": 0.97, "nearest_neighbours": [{"element": "Zn", "count": 2, "mean_charge": 0.95, "in_the_perfect_crystal": 0.97}, {"element": "S", "count": 2, "mean_charge": -0.85, "in_the_perfect_crystal": -0.97}]}}}, "second_code": {"method": "Our DFT code repeated the stable states in r²SCAN as single points on VASP's structures and spins, with its own PAW files and its own energies of the elements. It then searched each for a lower electronic state, with the spin free and the atoms held. The structures, the band edges, any change in a larger supercell and any hydrogen-like estimate are taken from the first calculation, so those aren't checked.", "levels_above_valence_band": {"(+1/0)": {"VASP_eV": 0.92, "dft_eV": 0.93, "difference_as_percent_of_the_gap": 0.2}, "(0/−1)": {"VASP_eV": 2.0, "dft_eV": 1.99, "difference_as_percent_of_the_gap": -0.2}, "(−1/−2)": {"VASP_eV": 2.8, "dft_eV": 2.81, "difference_as_percent_of_the_gap": 0.3}}, "formation_energy_from_the_elements_in_mid_gap": {"VASP_eV": 3.17, "dft_eV": 3.19, "difference_as_percent": 0.4}, "search_by_charge": {"+1": "It found no state more than 0.05 eV lower.", "0": "It found no state more than 0.05 eV lower.", "−1": "It found no state more than 0.05 eV lower.", "−2": "It found no state more than 0.05 eV lower."}}, "g0w0": {"method": "Our DFT code ran G₀W₀ from r²SCAN, without spin–orbit coupling, on the host's own cell, with a k-mesh of 4×4×4, and on the defect's closed shells, with the supercell's 54 sites and one k-point. A closed shell's quasiparticle gives the level with the atoms held, and our own code corrects that for the cell's size, taking its charge as a point. VASP's energy of the relaxation that follows is added where an electron leaves, and subtracted where one arrives. A level that takes several electrons at once is the mean of its steps. These levels weren't converged in the cell's size or checked against measurements, and a d or f level can depend strongly on the functional from which G₀W₀ starts.", "host's_gap_eV": 3.77, "levels": {"(−1/−2)": {"r²SCAN's_level_as_percent_of_HSE06's_gap": 83, "G₀W₀'s_level_above_its_valence_band_eV": 3.07, "as_percent_of_its_gap": 81, "steps": [{"from_charge": -2, "to_charge": -1, "G₀W₀'s_level_with_the_atoms_held_eV": 2.15, "r²SCAN's_relaxation_energy_eV": 0.79, "change_in_a_larger_supercell_eV": 0.12}]}}}}, "HSE06": {"method": {"name": "HSE06 supercell at one k-point, with the atoms relaxed from where r²SCAN left them after a search in PBEsol, and corrected for its size, with r²SCAN's changes of energy in a larger supercell of 128 atoms", "program": "Our DFT code, after the semilocal runs in VASP 6.6.1, with our own scripts for the search, the relaxations and the size correction", "known_error": "As it's run here, against 33 measured levels of 4d and 5d metals on a site (21 in Si or Ge), this method was 0.12 eV off on average, or 10% of the gap (32% at worst), and mostly too high, where guessing mid-gap is 26% off. Any that it didn't find in the gap (6) count as at its edge. That passed our mark. The tests of the method as it's run here weren't blind: the calculation, and our rules for which values count, were refined after results on those cases had been seen, though nothing was fitted to them."}, "values": {"host_band_gap_eV": 3.38, "stable_charges": [1, 0, -1, -2], "transition_levels": [{"charges": "+1/0", "above_valence_band_eV": 0.78, "below_conduction_band_eV": 2.6}, {"charges": "0/-1", "above_valence_band_eV": 1.95, "below_conduction_band_eV": 1.43}, {"charges": "-1/-2", "above_valence_band_eV": 2.92, "below_conduction_band_eV": 0.45}], "capture_of_a_carrier": {"charge_before": -1, "captures": "hole", "zero_phonon_line_eV": 1.95, "relaxation_energy_eV": 0.71, "mean_phonon_energy_meV": 18, "huang_rhys_factor": 39.0, "classical_barrier_to_nonradiative_capture_eV": 0.54, "emission_peak_if_radiative_eV": 1.24, "emission_width_at_300_K_eV": 0.46}}}, "DD-RSH-CAM": {"method": {"name": "DD-RSH-CAM supercell at one k-point, with the atoms relaxed from where r²SCAN left them after a search in PBEsol, and corrected for its size, with r²SCAN's changes of energy in a larger supercell of 128 atoms", "program": "Our DFT code, after the semilocal runs in VASP 6.6.1, with our own scripts for the search, the relaxations and the size correction", "known_error": "As it's run here, against 31 measured levels of 4d and 5d metals on a site (21 in Si or Ge), this method was 0.17 eV off on average, or 13% of the gap (32% at worst), and mostly too high, where guessing mid-gap is 25% off. Any that it didn't find in the gap (6) count as at its edge. That passed our mark. It gave no value for 2 more. The tests of the method as it's run here weren't blind: the calculation, and our rules for which values count, were refined after results on those cases had been seen, though nothing was fitted to them."}, "values": {"host_band_gap_eV": 4.09, "stable_charges": [2, 1, 0, -1, -2], "transition_levels": [{"charges": "+2/+1", "above_valence_band_eV": 0.05, "below_conduction_band_eV": 4.05}, {"charges": "+1/0", "above_valence_band_eV": 1.11, "below_conduction_band_eV": 2.98}, {"charges": "0/-1", "above_valence_band_eV": 2.4, "below_conduction_band_eV": 1.69}, {"charges": "-1/-2", "above_valence_band_eV": 3.44, "below_conduction_band_eV": 0.66}], "capture_of_a_carrier": {"charge_before": -1, "captures": "hole", "zero_phonon_line_eV": 2.4, "relaxation_energy_eV": 0.73, "mean_phonon_energy_meV": 19, "huang_rhys_factor": 37.3, "classical_barrier_to_nonradiative_capture_eV": 0.97, "emission_peak_if_radiative_eV": 1.67, "emission_width_at_300_K_eV": 0.47}}}}, "agreement": "The functionals r²SCAN, HSE06 and DD-RSH-CAM agree that this defect can turn positive (a donor level) or negative (an acceptor level), but not on its charges: in r²SCAN and HSE06 it is stable at a charge of +1, 0, −1 and −2; in DD-RSH-CAM at +2, +1, 0, −1 and −2. A level counts here however deep it is, and needn't dope the crystal. Of the levels that can be compared, (+1/0) differs most: r²SCAN, HSE06 and DD-RSH-CAM put it 27%, 23% and 27% of the way up their gaps, and differ by 4% of the gap. These results aren't independent: the hybrids start from r²SCAN's structures and spins, or from each other's, and try no other charge, and r²SCAN takes HSE06's band edges. At a charge of +2 their spins differ, with a net moment of 2 μB in r²SCAN, 0 μB in HSE06 and 0 μB in DD-RSH-CAM.", "formation_energy_from_the_elements_in_mid_gap": {"about": "The guest comes from its element at 0 K, and any atom that it replaces returns to its own, so no compound limits their chemical potentials. The Fermi level is in the middle of HSE06's gap, and each method has its own lowest charge there. The elements have r²SCAN's structures and magnetic orders in each method, but for weak moments and moves worth under 0.05 eV, and any change that r²SCAN found in a larger supercell is added in each. Unless it's noted otherwise, the r²SCAN and rev-vdW-DF2 values are VASP's, shifted by our DFT code's difference from it on single points in r²SCAN. The HSE06 value comes from the same code and supercells as its levels, with no dispersion forces. The rev-vdW-DF2 value comes from single points in VASP on r²SCAN's structures and spins, at each charge within 0.5 eV of the lowest in r²SCAN. HSE06's and rev-vdW-DF2's formation energies haven't been checked against measurements. HSE06's value rests on elemental Pt, and a hybrid is poorly suited to a metal with partly filled d bands.", "r²SCAN": {"program": "VASP, shifted towards our DFT code", "charge": 0, "energy_eV": 3.19}, "HSE06": {"program": "our DFT code", "charge": 0, "energy_eV": 3.07, "by_charge_with_fermi_level_at_valence_band_top_eV": {"+1": 2.29, "0": 3.07, "−1": 5.02, "−2": 7.94}}, "rev-vdW-DF2": {"program": "VASP, shifted towards our DFT code", "charge": 0, "energy_eV": 3.19}, "agreement": {"on_the_sign": "they agree", "spread_eV": 0.12, "spread_as_percent_of_the_mean_size": 4}}, "explaining_quantities": {"about": "These are for the first supercell, and the charges that came out stable, except those whose energy is only an estimate. Each functional relaxes from the last one's structure, and stops once it's predicted to gain under 8 meV more (16 in r²SCAN, after its first step), so distances may be a few hundredths of an Å off its own minimum, or still the last one's. One k-point can split bonds that should be equal, by as much as 6% for a soft centre in a narrow gap, and so a splitting of that size doesn't show a real distortion. A guest's move off its site may be false too. Orbitals are Kohn–Sham ones at the supercell's one k-point, which misses the band edges, and count from that functional's own valence-band top with no correction for the cell's charge, so they aren't transition levels. The nearest atoms needn't all be bonded.", "host_band_edges_on_r²SCAN's_structure_with_the_mean_potentials_aligned": {"r²SCAN": {"valence_band_top_eV": 0.0, "conduction_band_bottom_eV": 2.7}, "HSE06": {"valence_band_top_eV": -0.45, "conduction_band_bottom_eV": 2.92}}, "host_static_permittivity_in_r²SCAN_principal_values": [8.5, 8.5, 8.5], "r²SCAN": {"moments_and_shares": "within VASP's atomic spheres", "nearest_atoms_of_the_replaced_atom_Å": {"S": [2.33, 2.33, 2.34, 2.34]}, "by_charge": {"+1": {"is_settled": false, "nearest_atoms_Å": {"S": [2.37, 2.37, 2.37, 2.37]}, "guest_off_its_site_Å": 0.04, "largest_move_of_a_host_atom_Å": 0.06, "the_cell's_moment_μB": 3, "moment_on_the_guest_μB": 1.23, "highest_filled_orbital": {"eV": 0.12, "percent_on_the_guest": 23}, "lowest_empty_orbital": {"eV": 0.68, "percent_on_the_guest": 58}}, "0": {"nearest_atoms_Å": {"S": [2.35, 2.36, 2.45, 2.45]}, "guest_off_its_site_Å": 0.29, "largest_move_of_a_host_atom_Å": 0.21, "the_cell's_moment_μB": 2, "moment_on_the_guest_μB": 0.97, "highest_filled_orbital": {"eV": 0.43, "percent_on_the_guest": 45}, "lowest_empty_orbital": {"eV": 1.41, "percent_on_the_guest": 61}}, "-1": {"nearest_atoms_Å": {"S": [2.3, 2.3, 2.44, 2.96]}, "guest_off_its_site_Å": 0.71, "largest_move_of_a_host_atom_Å": 0.26, "the_cell's_moment_μB": 1, "moment_on_the_guest_μB": 0.53, "highest_filled_orbital": {"eV": 1.14, "percent_on_the_guest": 61}, "lowest_empty_orbital": {"eV": 1.96, "percent_on_the_guest": 66}}, "-2": {"nearest_atoms_Å": {"S": [2.25, 2.31], "Zn": [2.65, 2.65]}, "guest_off_its_site_Å": 1.11, "largest_move_of_a_host_atom_Å": 0.75, "the_cell's_moment_μB": 0, "highest_filled_orbital": {"eV": 1.21, "percent_on_the_guest": 56}, "lowest_empty_orbital": {"eV": 3.7, "percent_on_the_guest": 1}}}}, "HSE06": {"moments_and_shares": "Hirshfeld's and Voronoi's, in our DFT code", "nearest_atoms_of_the_replaced_atom_Å": {"S": [2.33, 2.33, 2.34, 2.34]}, "by_charge": {"+1": {"nearest_atoms_Å": {"S": [2.35, 2.35, 2.35, 2.35]}, "guest_off_its_site_Å": 0.04, "largest_move_of_a_host_atom_Å": 0.06, "the_cell's_moment_μB": 3, "moment_on_the_guest_μB": 1.37, "highest_filled_orbital": {"eV": 0.08, "percent_on_the_guest": 15}, "lowest_empty_orbital": {"eV": 1.4, "percent_on_the_guest": 45}}, "0": {"nearest_atoms_Å": {"S": [2.34, 2.34, 2.42, 2.42]}, "guest_off_its_site_Å": 0.29, "largest_move_of_a_host_atom_Å": 0.2, "the_cell's_moment_μB": 2, "moment_on_the_guest_μB": 1.08, "highest_filled_orbital": {"eV": 0.44, "percent_on_the_guest": 32}, "lowest_empty_orbital": {"eV": 2.22, "percent_on_the_guest": 48}}, "-1": {"nearest_atoms_Å": {"S": [2.28, 2.28, 2.42, 2.93]}, "guest_off_its_site_Å": 0.71, "largest_move_of_a_host_atom_Å": 0.25, "the_cell's_moment_μB": 1, "moment_on_the_guest_μB": 0.59, "highest_filled_orbital": {"eV": 1.12, "percent_on_the_guest": 42}, "lowest_empty_orbital": {"eV": 2.9, "percent_on_the_guest": 51}}, "-2": {"nearest_atoms_Å": {"S": [2.24, 2.3], "Zn": [2.66, 2.66]}, "guest_off_its_site_Å": 1.11, "largest_move_of_a_host_atom_Å": 0.74, "the_cell's_moment_μB": 0, "highest_filled_orbital": {"eV": 1.34, "percent_on_the_guest": 42}, "lowest_empty_orbital": {"eV": 4.43, "percent_on_the_guest": 1}}}}, "DD-RSH-CAM": {"moments_and_shares": "Hirshfeld's and Voronoi's, in our DFT code", "nearest_atoms_of_the_replaced_atom_Å": {"S": [2.33, 2.33, 2.34, 2.34]}, "by_charge": {"+2": {"nearest_atoms_Å": {"S": [2.28, 2.29, 2.29, 2.29]}, "guest_off_its_site_Å": 0.31, "largest_move_of_a_host_atom_Å": 0.28, "the_cell's_moment_μB": 0, "highest_filled_orbital": {"eV": -0.24, "percent_on_the_guest": 2}, "lowest_empty_orbital": {"eV": 1.44, "percent_on_the_guest": 34}}, "+1": {"nearest_atoms_Å": {"S": [2.35, 2.35, 2.35, 2.35]}, "guest_off_its_site_Å": 0.04, "largest_move_of_a_host_atom_Å": 0.06, "the_cell's_moment_μB": 3, "moment_on_the_guest_μB": 1.43, "highest_filled_orbital": {"eV": 0.02, "percent_on_the_guest": 11}, "lowest_empty_orbital": {"eV": 2.15, "percent_on_the_guest": 46}}, "0": {"nearest_atoms_Å": {"S": [2.34, 2.35, 2.41, 2.41]}, "guest_off_its_site_Å": 0.31, "largest_move_of_a_host_atom_Å": 0.21, "the_cell's_moment_μB": 2, "moment_on_the_guest_μB": 1.15, "highest_filled_orbital": {"eV": 0.39, "percent_on_the_guest": 28}, "lowest_empty_orbital": {"eV": 3.05, "percent_on_the_guest": 50}}, "-1": {"nearest_atoms_Å": {"S": [2.29, 2.29, 2.42, 2.9]}, "guest_off_its_site_Å": 0.72, "largest_move_of_a_host_atom_Å": 0.27, "the_cell's_moment_μB": 1, "moment_on_the_guest_μB": 0.63, "highest_filled_orbital": {"eV": 1.19, "percent_on_the_guest": 40}, "lowest_empty_orbital": {"eV": 3.82, "percent_on_the_guest": 51}}, "-2": {"nearest_atoms_Å": {"S": [2.24, 2.3], "Zn": [2.65, 2.66]}, "guest_off_its_site_Å": 1.12, "largest_move_of_a_host_atom_Å": 0.76, "the_cell's_moment_μB": 0, "highest_filled_orbital": {"eV": 1.51, "percent_on_the_guest": 41}, "lowest_empty_orbital": {"eV": 5.19, "percent_on_the_guest": 1}}}}}, "structure": {"host": {"relaxed_in": "r²SCAN", "relaxed_by": "our DFT code", "cell": {"a": 5.39}, "sites": [["Zn", "4a", 0, 0, 0], ["S", "4c", 0.25, 0.25, 0.25]], "starting_structure": "a measured one from the Crystallography Open Database"}, "defect_in_r²SCAN": {"supercell_vectors_Å": [[-8.085, 0.0, 8.085], [0.0, 8.085, 8.085], [-8.085, 8.085, 0.0]], "the_16_nearest_atoms_from_the_guest_by_charge_Å": {"+1, not settled": [["S", -1.36, 1.4, -1.35], ["S", 1.35, 1.4, 1.35], ["S", 1.38, -1.34, -1.38], ["S", -1.39, -1.34, 1.38], ["Zn", 0.03, -2.68, 2.72], ["Zn", 2.72, -2.68, 0.03], ["Zn", -0.04, -2.67, -2.73], ["Zn", -2.73, -2.67, -0.04], ["Zn", 2.71, 0.02, 2.71], ["Zn", -2.72, 0.02, -2.72], ["Zn", 2.72, 0.09, -2.73], ["Zn", -2.73, 0.09, 2.72], ["Zn", -0.04, 2.76, 2.71], ["Zn", 2.7, 2.76, -0.04], ["Zn", 0.03, 2.76, -2.71], ["Zn", -2.71, 2.76, 0.03]], "0": [["S", 1.49, 1.04, 1.5], ["S", -1.49, 1.05, -1.5], ["S", -1.31, -1.58, 1.32], ["S", 1.32, -1.58, -1.32], ["Zn", 2.72, 2.4, 0.03], ["Zn", 0.03, 2.4, 2.72], ["Zn", -2.72, 2.4, -0.03], ["Zn", -0.03, 2.41, -2.72], ["Zn", -2.69, -0.28, 2.69], ["Zn", 2.69, -0.28, -2.69], ["Zn", -2.77, -0.36, -2.77], ["Zn", 2.77, -0.36, 2.77], ["Zn", -2.67, -2.95, 0.0], ["Zn", 0.0, -2.95, -2.67], ["Zn", 2.67, -2.95, 0.0], ["Zn", 0.0, -2.95, 2.68]], "-1": [["S", 1.71, 0.72, 1.35], ["S", -1.34, 0.73, -1.71], ["S", -1.1, -1.87, 1.11], ["S", 1.56, -1.98, -1.55], ["Zn", -2.49, 2.02, -0.19], ["Zn", 0.2, 2.02, 2.5], ["Zn", 2.91, 2.01, -0.16], ["Zn", 0.18, 2.02, -2.91], ["Zn", -2.48, -0.64, 2.49], ["S", -1.14, 3.38, 1.15], ["S", 1.53, 3.34, -1.53], ["Zn", -2.55, -0.73, -2.97], ["Zn", 2.97, -0.73, 2.55], ["Zn", 0.19, -3.27, 2.43], ["Zn", -2.43, -3.27, -0.18], ["S", -3.86, 0.7, 1.17]], "-2": [["S", -1.56, 0.42, -1.57], ["S", 1.61, 0.42, 1.61], ["Zn", -2.16, 1.48, 0.39], ["Zn", 0.39, 1.49, -2.16], ["S", 1.6, -2.32, -1.02], ["S", -1.02, -2.32, 1.61], ["Zn", 3.01, 1.71, 0.33], ["Zn", 0.33, 1.71, 3.01], ["S", -1.04, 3.07, 1.69], ["S", 1.68, 3.07, -1.03], ["Zn", -2.6, -1.24, -2.6], ["Zn", 2.99, -1.1, -2.35], ["Zn", -2.35, -1.1, 2.99], ["S", -3.72, 0.3, 1.69], ["S", 1.7, 0.3, -3.73], ["Zn", 2.85, -1.03, 2.85]]}}}, "notes": {"on all the methods": ["Charges from +4 to −2 were calculated, in a supercell of 54 atoms whose images lie 11.4 Å apart. There, at one mean-value k-point, away from Γ, VASP relaxed 70 defect structures with PBEsol, and then, with r²SCAN, the best at each charge that the defect held. A relaxation stops, often at its first step in the second functional, once it is predicted to gain under 4 meV more in the first or 8 meV in the second (16 after its first step), and that gain is counted. One that runs out of steps may have up to 50 meV left. The size correction (after Kumagai and Oba) uses a static permittivity of 8.5. Of the structures in PBEsol, 36 began from random distortions, at charges of +2, +1, 0, −1 and −2. Where PBEsol left other forms near the best there, the lowest few were relaxed in r²SCAN too. Last, five in PBEsol began from the best structure of a nearby charge. That stage found no clearly lower state that is counted.", "Only the nearest neighbours are listed, so longer bonds may be left out.", "Every value leaves out spin–orbit coupling, which in r²SCAN narrows the host's gap by 0.02 eV (1%). It is strong in the 5d shell of Pt, so any level or spin that involves that shell is less sure.", "The host was relaxed with its symmetry kept. On a coarser k-mesh that both codes took, VASP's gap with the supercell's PAW files differs from our DFT code's in HSE06 by −0.023 eV (−0.7%), and in DD-RSH-CAM by −0.018 eV (−0.4%).", "DD-RSH-CAM's share of exact exchange comes from the electronic permittivity in r²SCAN, and wasn't made self-consistent. Fitted to the screening in the random-phase approximation on r²SCAN's bands, its inverse range is 1.30 Å⁻¹.", "The search can still miss a lower structure. In 91 settled defects of a random sample, twelve further random starting structures at each charge that they held lowered the least energy at some Fermi level by over 0.1 eV in 11, in r²SCAN's first supercell. The median of those falls was 0.4 eV (17% of the gap), and the largest 1.9 eV. Counting unstable charges too, 27 of 424 states fell by over 0.1 eV. This record's values include no such further random structures.", "To scale any error here, 0.1 eV is 3% of this crystal's gap in HSE06. The tests and other runs of ours that the methods' notes cite mostly used earlier builds of the programs."], "on r²SCAN": ["Aligned by the mean electrostatic potential, HSE06's valence-band top lies 0.45 eV below r²SCAN's, and its conduction-band bottom 0.22 eV above r²SCAN's, whose gap is 2.70 eV with the supercell's settings. Unless it is said below, a deep level stays put while those edges move, so its depth changes by that edge's shift.", "With r²SCAN, VASP also relaxed the states that are stable or nearly so in a larger supercell, of 128 atoms whose images lie 15.2 Å apart, and corrected them likewise. That changed their energies by 0.00 eV at +1, +0.09 eV at 0, +0.07 eV at −1 and +0.19 eV at −2. The results include those changes, while the structures and the relaxation that follows a capture are the first cell's. Any other charge takes the change of the nearest one that was repeated. Counting from the valence-band top, the first cell alone gave (+1/0) at 0.83 eV; (0/−1) at 2.02 eV; (−1/−2) at 2.68 eV. A still larger cell might move (−1/−2) by up to as much again, either way.", "At a charge of +1, with three unpaired electrons and 52% of the atoms' spin on one Pt, it has 4 S at 2.37 Å, where Zn had 4 S at 2.33 Å. At a charge of 0, with two unpaired electrons and 61% of the atoms' spin on one Pt, it has 4 S at 2.35 to 2.45 Å, where Zn had 4 S at 2.33 Å, and lies 0.3 Å off the site. At a charge of −1, with one unpaired electron and 67% of the atoms' spin on one Pt, it has 3 S at 2.30 to 2.44 Å, where Zn had 4 S at 2.33 Å (of which 1 S is now 2.96 Å away), and lies 0.7 Å off the site. At a charge of −2, it has 2 S at 2.25 to 2.31 Å and 2 Zn at 2.65 Å, where Zn had 4 S at 2.33 Å (of which 2 S are now 3.00 Å away), and lies 1.1 Å off the site, and one S atom has moved 0.8 Å away from the defect's site.", "At a charge of −1 the defect can capture a hole from the valence-band top, which frees 2.00 eV. The atoms then move, by 6.5 amu^½ Å in mass-weighted distance, and give 0.63 eV to phonons, so the emission peaks at 1.36 eV. Of that relaxation, 0.12 eV is the correction for the cell's size, mostly for the ions' polarisation beyond it. The motion and its forces are only those within the cell. By the forces that set off that motion, the phonons' mean energy is 17 meV, and so the Huang–Rhys factor is 36. That makes the band 0.25 eV wide at half its height in the cold, and 0.43 eV at 300 K. The two states' parabolas cross 0.73 eV up, which is the classical barrier to capture without light. Any error in HSE06's gap passes into these energies. Stiff modes rule the phonons' mean energy, so the Huang–Rhys factor is a lower bound. This isn't the light of a transition within Pt's own d or f shells, which wasn't calculated. In our tests of an earlier version of this method in GaN, emission peaks were 0.15 to 0.9 eV too low, or 4 to 26% of its gap.", "Where Pt has a partly filled d or f shell, its levels are less sure, since r²SCAN misplaces such a shell. The spin isn't settled, since in the first supercell, with one unpaired electron the charge of +1 lies only about 0.09 eV higher than with three.", "These numbers aren't settled, and are only for information. With the Fermi level at the valence-band top, the formation energy came out at 3.46 eV at a charge of +4 and 1.71 eV at +2.", "At a charge of +3, where it isn't stable, the last carriers may be the band's own, which only so small a cell holds near the defect. The size correction reaches 1.9 eV in the first supercell, so the energy at a charge of +3 is less sure. HSE06 often makes so wide a gap too narrow, by a few tenths of an eV or, in the widest, by over 2 eV, so levels may lie further from one edge or both than is given, and one just inside the true gap may be missed. The edges' error also passes into the formation energies of charged states, and of those with a shallow or localised carrier.", "The chemical potentials rest on energies at 0 K in r²SCAN, by our DFT code, of the elements, the host and any competing phases, each relaxed within its symmetry and searched for lower magnetic states in small cells. Those phases were picked from lists of known and predicted crystals by earlier calculations and learned potentials' estimates, so one may have been missed. Unmeasured cells that seem to be only the host with a little of the guest weren't counted.", "The formation energy depends only on the difference between the two chemical potentials, and other pairs may give the same."], "on HSE06": ["Our DFT code then relaxed the perfect cell and nine of the defect's structures in HSE06, on the same lattice. The perfect cell's atoms hardly moved. The valence-band top is the perfect cell's highest level, moved by HSE06's step from its k-point to the true top, and the gap of 3.4 eV is HSE06's by our DFT code.", "At each structure's end our DFT code searched for a lower electronic state, with the net spin free. The atoms were held in that search, so it can miss a state that is lower only once they have moved. For the states that count it found none more than 0.03 eV lower.", "With r²SCAN, VASP also relaxed the states that are stable or nearly so in a larger supercell, of 128 atoms whose images lie 15.2 Å apart, and corrected them likewise. That changed their energies by 0.00 eV at +1, +0.09 eV at 0, +0.07 eV at −1 and +0.19 eV at −2. HSE06 wasn't run in that cell, and its energies at those charges are given the same changes. A still larger cell might move a level by up to as much again, either way. Any other charge takes the change of the nearest one that was repeated.", "As the Fermi level rises through the gap, the defect's charge goes from +1 to 0, then −1, then −2. (+1/0) lies 0.78 eV above the valence-band top and 2.60 eV below the conduction-band bottom. (0/−1) lies 1.95 eV above the valence-band top and 1.43 eV below the conduction-band bottom. (−1/−2) lies 2.92 eV above the valence-band top and 0.45 eV below the conduction-band bottom.", "Counting from the valence-band top, the study from r²SCAN's energies, in the same gap, has (+1/0) at 0.92 eV; (0/−1) at 2.00 eV; (−1/−2) at 2.80 eV.", "At a charge of +1, with three unpaired electrons and 46% of the atoms' spin on one Pt, it has 4 S at 2.35 Å, where Zn had 4 S at 2.33 Å. At a charge of 0, with two unpaired electrons and 54% of the atoms' spin on one Pt, it has 4 S at 2.34 to 2.42 Å, where Zn had 4 S at 2.33 Å, and lies 0.3 Å off the site. At a charge of −1, with one unpaired electron and 58% of the atoms' spin on one Pt, it has 3 S at 2.28 to 2.42 Å, where Zn had 4 S at 2.33 Å (of which 1 S is now 2.93 Å away), and lies 0.7 Å off the site. At a charge of −2, it has 2 S at 2.24 to 2.30 Å and 2 Zn at 2.66 Å, where Zn had 4 S at 2.33 Å (of which 2 S are now 2.98 Å away), and lies 1.1 Å off the site, and one S atom has moved 0.7 Å away from the defect's site.", "The defect's own relaxation in HSE06 gained 0.09 eV at +4, 0.07 eV at +3, 0.06 eV at +2, 0.01 eV at +1, 0.01 eV at 0, 0.01 eV at −1 and 0.01 eV at −2.", "At a charge of −1 the defect can capture a hole from the valence-band top, which frees 1.95 eV. The atoms then move, by 6.5 amu^½ Å in mass-weighted distance, and give 0.71 eV to phonons, so the emission peaks at 1.24 eV. Of that relaxation, 0.12 eV is the correction for the cell's size, mostly for the ions' polarisation beyond it. The motion and its forces are only those within the cell. By the forces that set off that motion, the phonons' mean energy is 18 meV, and so the Huang–Rhys factor is 39. That makes the band 0.27 eV wide at half its height in the cold, and 0.46 eV at 300 K. The two states' parabolas cross 0.54 eV up, which is the classical barrier to capture without light. Any error in HSE06's gap passes into these energies. Stiff modes rule the phonons' mean energy, so the Huang–Rhys factor is a lower bound. This isn't the light of a transition within Pt's own d or f shells, which wasn't calculated. This hybrid's light, as it's calculated here, wasn't checked against measurement.", "Where Pt has a partly filled d or f shell, its levels are less sure, since its starting structures and spins come from semilocal functionals, and a hybrid too can misplace such a shell.", "HSE06 often makes so wide a gap too narrow, by a few tenths of an eV or, in the widest, by over 2 eV, so levels may lie further from one edge or both than is given, and one just inside the true gap may be missed."], "on DD-RSH-CAM": ["Our DFT code then relaxed the perfect cell and nine of the defect's structures in DD-RSH-CAM, on the same lattice. The perfect cell's atoms hardly moved. The valence-band top is the perfect cell's highest level, moved by DD-RSH-CAM's step from its k-point to the true top, and the gap of 4.1 eV is DD-RSH-CAM's by our DFT code. DD-RSH-CAM's share of exact exchange falls from 100% at short range to 18% at long range, which is the inverse of the crystal's electronic permittivity, and is half way between at 0.4 Å.", "The study in r²SCAN doesn't give +2 as a stable charge. In the hybrid, our test of the orbitals doesn't show the last carriers there to be the band's own. They may still lie largely on the host's atoms, so that charge is less sure.", "At each structure's end our DFT code searched for a lower electronic state, with the net spin free. The atoms were held in that search, so it can miss a state that is lower only once they have moved. For the states that count it found none more than 0.03 eV lower.", "With r²SCAN, VASP also relaxed the states that are stable or nearly so in a larger supercell, of 128 atoms whose images lie 15.2 Å apart, and corrected them likewise. That changed their energies by 0.00 eV at +1, +0.09 eV at 0, +0.07 eV at −1 and +0.19 eV at −2. DD-RSH-CAM wasn't run in that cell, and its energies at those charges are given the same changes. A still larger cell might move a level by up to as much again, either way. Any other charge takes the change of the nearest one that was repeated.", "As the Fermi level rises through the gap, the defect's charge goes from +2 to +1, then 0, then −1, then −2. (+2/+1) lies 0.05 eV above the valence-band top and 4.05 eV below the conduction-band bottom. (+1/0) lies 1.11 eV above the valence-band top and 2.98 eV below the conduction-band bottom. (0/−1) lies 2.40 eV above the valence-band top and 1.69 eV below the conduction-band bottom. (−1/−2) lies 3.44 eV above the valence-band top and 0.66 eV below the conduction-band bottom.", "Counting from the valence-band top, the study from r²SCAN's energies, in HSE06's gap of 3.4 eV, has (+1/0) at 0.92 eV; (0/−1) at 2.00 eV; (−1/−2) at 2.80 eV. That puts (+1/0) 2.46 eV, (0/−1) 1.38 eV and (−1/−2) 0.58 eV below HSE06's conduction-band bottom.", "At a charge of +2, it has 4 S at 2.29 Å, where Zn had 4 S at 2.33 Å, and lies 0.3 Å off the site. At a charge of +1, with three unpaired electrons and 48% of the atoms' spin on one Pt, it has 4 S at 2.35 Å, where Zn had 4 S at 2.33 Å. At a charge of 0, with two unpaired electrons and 57% of the atoms' spin on one Pt, it has 4 S at 2.34 to 2.41 Å, where Zn had 4 S at 2.33 Å, and lies 0.3 Å off the site. At a charge of −1, with one unpaired electron and 62% of the atoms' spin on one Pt, it has 3 S at 2.29 to 2.42 Å, where Zn had 4 S at 2.33 Å (of which 1 S is now 2.90 Å away), and lies 0.7 Å off the site. At a charge of −2, it has 2 S at 2.24 to 2.30 Å and 2 Zn at 2.65 Å, where Zn had 4 S at 2.33 Å (of which 2 S are now 2.96 Å away), and lies 1.1 Å off the site, and one S atom has moved 0.8 Å away from the defect's site.", "The defect's own relaxation in DD-RSH-CAM gained 0.18 eV at +4, 0.12 eV at +3, 0.13 eV at +2, 0.02 eV at +1, 0.02 eV at 0, 0.02 eV at −1 and 0.02 eV at −2.", "At a charge of −1 the defect can capture a hole from the valence-band top, which frees 2.40 eV. The atoms then move, by 6.4 amu^½ Å in mass-weighted distance, and give 0.73 eV to phonons, so the emission peaks at 1.67 eV. Of that relaxation, 0.13 eV is the correction for the cell's size, mostly for the ions' polarisation beyond it. The motion and its forces are only those within the cell. By the forces that set off that motion, the phonons' mean energy is 19 meV, and so the Huang–Rhys factor is 37. That makes the band 0.28 eV wide at half its height in the cold, and 0.47 eV at 300 K. The two states' parabolas cross 0.97 eV up, which is the classical barrier to capture without light. Any error in DD-RSH-CAM's gap passes into these energies. Stiff modes rule the phonons' mean energy, so the Huang–Rhys factor is a lower bound. This isn't the light of a transition within Pt's own d or f shells, which wasn't calculated. This hybrid's light, as it's calculated here, wasn't checked against measurement.", "Where Pt has a partly filled d or f shell, its levels are less sure, since its starting structures and spins come from semilocal functionals, and a hybrid too can misplace such a shell. That near the valence-band top, and at so high a charge, (+2/+1) may not lie in the gap at all, given the error of the correction for the cell's size.", "The search can miss holes that are trapped on separate anions, and the hybrid was given a further start for them only where its notes say so, on one choice of atoms. So a state with several holes may lie lower than any here, by some tenths of an eV or more, which would move or add levels on the valence band's side."]}, "run_times": ["HSE06 single point, with a search for lower states, in our DFT code, 2 runs (54 atoms): 101 to 612 s each on 8 vCPUs (AMD EPYC, Intel Xeon).", "HSE06 relaxation, with a search for lower states, in our DFT code, 10 runs (54 atoms): 49 to 506 s each on 8 vCPUs (AMD EPYC, Intel Xeon).", "HSE06 band edges of the host in our DFT code (2 atoms): 5 s on 16 vCPUs (AMD EPYC).", "DD-RSH-CAM single point, with a search for lower states, in our DFT code, 2 runs (54 atoms): 145 to 867 s each on 8 vCPUs (AMD EPYC, Intel Xeon).", "DD-RSH-CAM relaxation, with a search for lower states, in our DFT code, 10 runs (54 atoms): 76 to 1,448 s each on 8 vCPUs (AMD EPYC, Intel Xeon).", "DD-RSH-CAM band edges of the host in our DFT code (2 atoms): 6 s on 16 vCPUs (AMD EPYC).", "HSE06 single point of a reference in our DFT code, 2 runs (1 to 2 atoms): 9 to 24 s each on 8 vCPUs (AMD EPYC).", "r²SCAN single point, with a search for lower states, in our DFT code, 5 runs (54 atoms): 34 to 158 s each on 8 vCPUs (AMD EPYC, Intel Xeon).", "r²SCAN single point of a reference in our DFT code, 2 runs (1 to 2 atoms): 3 to 10 s each on 8 vCPUs (AMD EPYC).", "G₀W₀ of the host in our DFT code (2 atoms): 6 s on 16 vCPUs (AMD EPYC).", "G₀W₀ of a doped supercell in our DFT code (54 atoms): 121 s on 16 vCPUs (Intel Xeon)."]}